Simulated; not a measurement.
{"formula": "Fe3Al", "space_group": "Fm-3m", "property": "formation and cohesive energy", "units": {"formation energy": "eV per atom", "cohesive energy": "eV per atom"}, "notes": ["These energies are for 0 K, without zero-point motion, and without spin–orbit coupling unless their method names it.", "The starting structure is a calculated one from the Materials Project, with 4 atoms in the primitive cell.", "Each ground state has the lowest of a few collinear magnetic orders, which needn't be the real crystal's.", "A method without structure_from relaxed the crystal itself. Its time sums all of its runs on this crystal, with any search of magnetic orders. A method with structure_from starts from that ground state, whose runs its time leaves out, and so does one with relaxed_again_from, which then relaxes the crystal by its own method. Runs on elements and free atoms, which many crystals share, are mostly left out too. Machines differ, so like runs' times can differ severalfold. K-points are counted before symmetry."], "calculated": {"the local density approximation": [{"method": "LDA", "program": "our DFT code", "notes": ["Its PAW files were made for PBE, and in tests two programs' LDA formation energies typically differed by 0.01 eV per atom, and by 0.02 in oxides."], "values": {"formation energy": -0.096}, "magnetic_order": "antiferromagnetic, undecided", "vCPU_hours": 0.35, "longest_run": "Our DFT code, LDA single point (4 atoms, 9×9×9 k-mesh, spin-polarised, light settings): 18 s on 4 vCPUs (AMD EPYC)"}], "GGAs": [{"method": "AM05", "program": "VASP 6.6.1", "values": {"formation energy": -0.158}, "magnetic_order": "ferromagnetic", "notes_on_the_results": {"notes": ["Its formation energy is from hcp Fe (space group P6_3/mmc, antiferromagnetic in AM05, unlike the real metal; AM05 puts this form 46 meV per atom lower than bcc Fe) and fcc Al (space group Fm-3m)."]}}, {"method": "BLYP", "program": "our DFT code", "values": {"formation energy": -0.188}, "magnetic_order": "ferromagnetic", "vCPU_hours": 0.58, "longest_run": "Our DFT code, BLYP single point (4 atoms, 9×9×9 k-mesh, spin-polarised, light settings): 30 s on 4 vCPUs (AMD EPYC)"}, {"method": "PBE", "program": "our DFT code", "values": {"formation energy": -0.188}, "magnetic_order": "ferromagnetic", "vCPU_hours": 0.42, "longest_run": "Our DFT code, PBE single point (16 atoms, 480 k-points, spin-polarised): 20 s on 16 vCPUs (Intel Xeon)"}, {"method": "PBEsol", "program": "our DFT code", "values": {"formation energy": -0.164}, "magnetic_order": "ferromagnetic", "vCPU_hours": 0.37, "longest_run": "Our DFT code, PBEsol single point (4 atoms, 9×9×9 k-mesh, spin-polarised, light settings): 31 s on 4 vCPUs (AMD EPYC)", "notes_on_the_results": {"notes": ["Its formation energy is from hcp Fe (space group P6_3/mmc, antiferromagnetic in PBEsol, unlike the real metal; PBEsol puts this form 37 meV per atom lower than bcc Fe) and fcc Al (space group Fm-3m)."]}}, {"method": "revPBE", "program": "our DFT code", "values": {"formation energy": -0.181}, "magnetic_order": "ferromagnetic", "vCPU_hours": 0.37, "longest_run": "Our DFT code, revPBE single point (4 atoms, 9×9×9 k-mesh, spin-polarised, light settings): 15 s on 4 vCPUs (AMD EPYC)"}, {"method": "RPBE", "program": "our DFT code", "values": {"formation energy": -0.179}, "magnetic_order": "ferromagnetic", "vCPU_hours": 0.45, "longest_run": "Our DFT code, RPBE relaxation (16 atoms, 200 k-points, spin-polarised, 7 steps): 25 s on 16 vCPUs (Intel Xeon)"}], "GGAs with dispersion forces": [{"method": "BEEF-vdW", "program": "VASP 6.6.1", "values": {"formation energy": -0.186}, "magnetic_order": "ferromagnetic"}, {"method": "optB88-vdW", "program": "VASP 6.6.1", "values": {"formation energy": -0.189}, "magnetic_order": "ferromagnetic"}, {"method": "PBE+D3", "program": "our DFT code", "values": {"formation energy": -0.208}, "magnetic_order": "ferromagnetic", "vCPU_hours": 0.34, "longest_run": "Our DFT code, PBE+D3 single point (4 atoms, 9×9×9 k-mesh, spin-polarised, light settings): 20 s on 4 vCPUs (AMD EPYC)"}, {"method": "rev-vdW-DF2", "program": "VASP 6.6.1", "values": {"formation energy": -0.189}, "magnetic_order": "ferromagnetic"}, {"method": "revPBE+D3", "program": "our DFT code", "values": {"formation energy": -0.218}, "magnetic_order": "ferromagnetic", "vCPU_hours": 0.44, "longest_run": "Our DFT code, revPBE+D3 relaxation (16 atoms, 210 k-points, spin-polarised, 8 steps): 25 s on 16 vCPUs (Intel Xeon)"}, {"method": "rVV10", "program": "VASP 6.6.1", "values": {"formation energy": -0.189}, "magnetic_order": "ferromagnetic"}, {"method": "vdW-DF-cx", "program": "VASP 6.6.1", "values": {"formation energy": -0.181}, "magnetic_order": "ferromagnetic"}, {"method": "vdW-DF2", "program": "VASP 6.6.1", "values": {"formation energy": -0.195}, "magnetic_order": "ferromagnetic"}, {"method": "vdW-DF3-opt2", "program": "VASP 6.6.1", "values": {"formation energy": -0.19}, "magnetic_order": "ferromagnetic"}], "meta-GGAs": [{"method": "LAK", "program": "VASP 6.6.1", "values": {"formation energy": -0.067}, "magnetic_order": "ferromagnetic"}, {"method": "MS2", "program": "VASP 6.6.1", "notes": ["In our tests on magnetic metals, MS2's runs in VASP on one structure settled in states up to 0.17 eV per atom apart."], "values": {"formation energy": -0.14}, "magnetic_order": "antiferromagnetic"}, {"method": "OFR2", "program": "VASP 6.6.1", "notes": ["In our tests this functional took one or more elements, which it isn't run on, to energies that seem too low by over 0.1 eV per atom. A compound could do the same."], "values": {"formation energy": -0.166}, "magnetic_order": "ferromagnetic"}, {"method": "revTPSS", "program": "VASP 6.6.1", "notes": ["In our tests this functional took one or more elements, which it isn't run on, to energies that seem too low by over 0.1 eV per atom. A compound could do the same."], "values": {"formation energy": -0.164}, "magnetic_order": "ferromagnetic"}, {"method": "r²SCAN", "program": "our DFT code", "values": {"formation energy": -0.142, "cohesive energy": 4.54}, "magnetic_order": "ferromagnetic", "vCPU_hours": 0.76, "longest_run": "Our DFT code, r²SCAN relaxation (16 atoms, 210 k-points, spin-polarised, 11 steps): 67 s on 16 vCPUs (Intel Xeon)"}, {"method": "r²SCAN", "program": "VASP 6.6.1", "values": {"formation energy": -0.143, "cohesive energy": 4.54}, "magnetic_order": "ferromagnetic"}, {"method": "r²SCAN+D3", "program": "our DFT code", "values": {"formation energy": -0.15}, "magnetic_order": "ferromagnetic", "vCPU_hours": 0.59, "longest_run": "Our DFT code, r²SCAN+D3 single point (16 atoms, 480 k-points, spin-polarised): 29 s on 16 vCPUs (Intel Xeon)"}, {"method": "r²SCAN+D4", "program": "our DFT code", "values": {"formation energy": -0.147}, "magnetic_order": "ferromagnetic", "vCPU_hours": 0.6, "longest_run": "Our DFT code, r²SCAN+D4 relaxation (16 atoms, 210 k-points, spin-polarised, 11 steps): 25 s on 16 vCPUs (AMD EPYC)"}, {"method": "r²SCAN+rVV10", "program": "our DFT code", "values": {"formation energy": -0.138, "cohesive energy": 4.77}, "magnetic_order": "ferromagnetic", "vCPU_hours": 0.53, "longest_run": "Our DFT code, r²SCAN+rVV10 relaxation (16 atoms, 210 k-points, spin-polarised, 11 steps): 26 s on 16 vCPUs (AMD EPYC)"}], "hybrid functionals": [{"method": "B3LYP", "program": "our DFT code", "values": {"formation energy": -0.124}, "magnetic_order": "ferromagnetic", "vCPU_hours": 19, "longest_run": "Our DFT code, B3LYP relaxation (8 atoms, 256 k-points, spin-polarised, 6 steps): 24 min on 16 vCPUs (Intel Xeon)"}, {"method": "HSE06", "program": "our DFT code", "values": {"formation energy": -0.111}, "magnetic_order": "ferromagnetic", "vCPU_hours": 14, "longest_run": "Our DFT code, HSE06 relaxation (8 atoms, 256 k-points, spin-polarised, 6 steps): 25 min on 16 vCPUs (Intel Xeon)"}, {"method": "HSE06+D3", "program": "our DFT code", "values": {"formation energy": -0.122}, "magnetic_order": "ferromagnetic", "vCPU_hours": 7.0, "longest_run": "Our DFT code, HSE06+D3 relaxation (8 atoms, 256 k-points, spin-polarised, 7 steps): 11 min on 16 vCPUs (AMD EPYC)"}, {"method": "HSEsol", "program": "our DFT code", "values": {"formation energy": -0.109}, "magnetic_order": "ferromagnetic", "vCPU_hours": 6.2, "longest_run": "Our DFT code, HSEsol relaxation (8 atoms, 256 k-points, spin-polarised, 5 steps): 6.8 min on 16 vCPUs (AMD EPYC)"}, {"method": "PBE0", "program": "our DFT code", "values": {"formation energy": -0.124}, "magnetic_order": "ferromagnetic", "vCPU_hours": 10, "longest_run": "Our DFT code, PBE0 relaxation (8 atoms, 256 k-points, spin-polarised, 6 steps): 11 min on 16 vCPUs (AMD EPYC)"}, {"method": "r²SCAN0", "program": "our DFT code", "values": {"formation energy": -0.128}, "magnetic_order": "ferromagnetic", "vCPU_hours": 20, "longest_run": "Our DFT code, r²SCAN0 single point (8 atoms, 256 k-points, spin-polarised): 26 min on 16 vCPUs (AMD EPYC)"}, {"method": "r²SCANh", "program": "our DFT code", "values": {"formation energy": -0.113}, "magnetic_order": "ferromagnetic", "vCPU_hours": 8.3, "longest_run": "Our DFT code, r²SCANh relaxation (8 atoms, 256 k-points, spin-polarised, 7 steps): 15 min on 16 vCPUs (Intel Xeon)"}]}, "without_a_value": [{"methods": ["optB86b-vdW in VASP"], "why": "It ran, and gave no value of this that we count. Its report says: Elemental Fe couldn't be calculated in optB86b-vdW, so there is no formation energy."}, {"methods": ["PBE+U in our DFT code"], "why": "Our set-up doesn't run it: PBE+U's Hubbard U and elements' energies were fitted to oxides, and don't hold in an alloy."}, {"methods": ["SCAN in VASP"], "why": "Our set-up doesn't run it."}]}